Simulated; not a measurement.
{"formula": "La2Sn2O7", "space_group": "Fd-3m", "property": "band gap under pressure", "method": {"name": "r²SCAN, from cells of slightly less and more volume with the shape and atoms relaxed, at 0 K", "program": "dft", "known_error": "In our tests of r²SCAN on nine mostly stiff crystals without moments, the gap's dE/d ln V was on average 1.0 eV from the measured one and its dE/dP 7 meV per GPa, though a soft crystal's error per GPa can be many times that."}, "notes": ["The slopes leave out spin–orbit coupling, which can change them.", "The remaining notes are on the crystal's structure and ground state.", "The gap in r²SCAN is typically 20 to 30% too narrow, by our tests."], "structure": {"origin_choice": 2, "cell": {"a": 10.728}, "sites": [["La", "16c", 0, 0, 0], ["Sn", "16d", 0.5, 0.5, 0.5], ["O", "8a", 0.125, 0.125, 0.125], ["O", "48f", 0.4201, 0.125, 0.125]], "relaxed_in": "r²SCAN", "starting_structure": "a calculated one from the Materials Project"}, "values": {"gap_slope_with_pressure_meV_per_GPa": 51.0, "gap_slope_with_log_volume_eV": -8.84, "least_direct_gap_slope_with_log_volume_eV": -8.84, "hydrostatic_bulk_modulus_GPa": 173}, "measured": ["The measured bulk modulus is 183 GPa, at room temperature, by x-ray diffraction under pressure, on a powder (Childs et al., 2018).", "Crystals usually soften as they warm, so a modulus that is measured at room temperature tends to lie below the true one at 0 K.", "Measured: bulk modulus 190 GPa (polycrystal, ultrasonic resonance)."], "ground_state": {"method": "r²SCAN", "program": "dft", "energy_above_hull_meV_per_atom": 0, "band_gap_eV": 3.52, "band_gap_with_spin_orbit_eV": 3.51, "magnetic_order": "none"}, "notes_on_the_results": {"notes": ["With 2% less and more volume (steps of 0.02 in ln V), and the shape and atoms relaxed, the pressure changes by +3.62 and −3.31 GPa, which is a bulk modulus of 173 GPa.", "The r²SCAN gap changes by +178 meV when squeezed and by −176 meV when stretched, so dE/d ln V is −8.84 eV and dE/dP is 51.0 meV per GPa.", "The gap stays direct, so the least direct gap has nearly the same slope."]}, "run_times": {"this_property": ["r²SCAN relaxation in a fixed cell, 3 runs (22 atoms, 5×5×5 k-mesh): from 9 s (1 step) to 16 s (3 steps) on 16 vCPUs, summing to 41 s.", "r²SCAN single point with band energies, 3 runs (22 atoms, 3×3×3 k-mesh, bands at 8 k-points): 5 s each on 4 vCPUs (AMD EPYC), summing to 15 s.", "Together these used 12 vCPU-minutes."]}}